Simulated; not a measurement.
{"material": "amorphous SiO₂/largely crystalline HfO₂ with an oxide layer of 75% Zr and 25% Sc", "family": "dipole layers between amorphous silica and largely crystalline hafnia", "design": {"dopant": "Zr", "codopant": "Sc", "share": 25}, "added_cations_1e14_per_cm2": {"Sc": 1.81, "Zr": 5.44}, "method": "Learned potentials made this structure. NEP89 quenched the two films, and PET-MAD relaxed them, and then, with every mass set to 25 u, melted the middle of the stack at 5000 K, held it at 3200 K for 4.5 ps, cooled it to 1400 K in 9 ps and then to 100 K, and relaxed it. r²SCAN at 500 eV (PAW, Γ point, dipole correction) then relaxed it for up to 12 steps, towards 0.12 eV/Å. Atoms tagged 0 stayed where the potentials put them, and those tagged 2 moved as one body. The undoped stacks' and crystalline oxides' values were calculated beforehand in the DFT code, with the same PAW files. A threshold shift is the vacuum step of a blank, which is the same stack with a layer of HfO₂, less this stack's.", "check_against_measurements": "This method missed its check: for six elements, differences between mean shifts were 0.32 V off, where 0.25 was allowed and predicting no change gives 0.44. That supports a large change's direction, and not its size. The other quantities are unchecked. Measured with Sc alone, in other stacks: −0.05 V for a whole film of its oxide, with fixed charge taken out (Adachi et al., ECS Transactions 11(4), 157, 2007). No measured shift was compared for Zr.", "limits": "There is no silicon channel, gate metal or fixed charge, and the layer was put at the interface by hand. The potentials have no explicit long-range electrostatics. PET-MAD's energies favour large dipoles more than r²SCAN's do, so it probably exaggerates differences between layers. The slab's free faces can set its gap. The melt's height is fixed by an assumed volume for each oxide, which the added thickness mostly repeats.", "note": "This is one small glass. Its step scatters from glass to glass by 0.6 to 1.2 V, depending on the layer, so only the mean of many is a prediction. A state's shares are as the DFT code divides it among the atoms, and another division would give other shares.", "zero_of_the_shifts": "The blank only adds HfO₂ to HfO₂, which should shift nothing, yet its vacuum step lies 0.26 ± 0.05 V from that of the stack with no layer, for an unknown cause. So the zero of these shifts is unsure by about that much, and those from the blank were mostly more negative than the measured ones. This layer's mean shift is negative from the blank and positive from the stack with no layer, so the calculation doesn't show which way it moves a threshold.", "threshold_shift_of_all_cells_V": {"mean": -0.095, "standard_error": 0.066, "cells": 127, "mean_from_the_stack_with_no_layer": 0.167}, "r2SCAN": {"vacuum_step_hafnia_less_silica_eV": -2.523, "slab_gap_eV": 4.086, "highest_filled_state_shares": {"O": 0.96, "Si": 0.02, "Hf": 0.0, "Sc": 0.0, "Zr": 0.02}, "lowest_empty_state_shares": {"O": 0.24, "Si": 0.0, "Hf": 0.12, "Sc": 0.56, "Zr": 0.07}, "threshold_shift_V": 0.746, "largest_force_left_eV_per_angstrom": 0.105, "dopants": {"Sc": {"effective_coordination_number": 4.73, "oxygen_bond_angstrom": 2.081, "share_of_its_oxygens_on_Si": 0.2, "share_of_its_oxygens_on_Hf": 0.9}, "Zr": {"effective_coordination_number": 4.81, "oxygen_bond_angstrom": 2.054, "share_of_its_oxygens_on_Si": 0.57, "share_of_its_oxygens_on_Hf": 0.3}}, "Si_O_Si_bridges": 36, "oxygens_on_one_Si": 24, "O_O_bonds": 0}, "structure_from_the_learned_potentials": {"cell_angstrom": [10.5, 10.5, 30.0], "elements": "O O Si O Si Si Si O O O O Si O O O O O O O Si O Si O Si O Si Si O O Si O Si O O O O O Si O O Si O Si Si O O Si O O O O Si Si O O O Si O Si O O O O O O O O Si O Si Si O O O O O Hf O O Hf Hf Hf O O Hf O O O O O Hf O O Hf Hf Hf Hf O O O O O Hf O Hf O O O Hf O O O O O O O Hf Hf Hf Hf Hf O Hf Hf O O O O O O Hf O O Hf O O O Hf O O Hf O O O O O O Sc Sc Zr Zr O O Zr O Zr O O Zr O O Zr O O O O O", "tags": "10101110010010010110101010010010010000111011101000000100111001110110001011212111111121122221121212111121122121122222111111212111111121111221111111111111111111111111111", "positions_angstrom": [[3.428, 1.216, 10.211], [4.858, 1.587, 7.889], [4.935, 6.759, 9.811], [4.294, 5.002, 6.968], [7.726, 1.726, 13.814], [4.213, 1.271, 11.638], [7.225, 9.335, 17.221], [9.667, 4.363, 6.372], [8.791, 8.791, 8.515], [8.733, 2.551, 10.793], [9.619, 6.216, 8.035], [8.195, 3.984, 6.993], [0.846, 8.254, 13.339], [8.882, 0.385, 5.421], [7.023, 5.058, 6.637], [7.437, 4.724, 10.89], [2.601, 3.229, 6.156], [10.135, 9.081, 15.518], [4.494, 5.669, 10.963], [2.325, 1.642, 6.257], [0.052, 6.625, 15.395], [7.65, 1.052, 6.267], [1.741, 6.07, 11.145], [9.894, 7.629, 8.772], [3.285, 8.294, 12.102], [5.708, 5.776, 7.224], [1.197, 8.036, 6.496], [8.454, 1.153, 15.132], [0.794, 8.129, 8.093], [0.125, 5.529, 6.942], [5.503, 8.039, 10.65], [8.999, 10.402, 8.521], [2.305, 1.253, 7.86], [6.392, 8.451, 18.375], [0.942, 1.291, 5.514], [7.701, 0.554, 7.819], [5.988, 5.991, 8.812], [3.509, 1.893, 8.767], [4.975, 10.35, 11.858], [5.612, 8.158, 13.281], [2.474, 8.256, 13.515], [0.524, 9.231, 5.643], [4.879, 8.752, 11.964], [8.533, 5.439, 17.226], [8.271, 3.229, 13.372], [8.339, 3.732, 8.59], [10.151, 7.878, 14.378], [3.242, 3.494, 8.776], [4.696, 9.592, 7.333], [5.389, 7.23, 6.563], [7.774, 2.646, 6.214], [4.857, 0.524, 6.632], [4.173, 8.086, 7.24], [10.101, 4.699, 10.249], [3.883, 7.493, 8.734], [3.593, 0.827, 5.648], [8.649, 4.001, 10.127], [0.927, 1.05, 15.333], [0.151, 5.987, 11.065], [1.544, 5.079, 7.602], [6.196, 0.616, 5.733], [8.063, 0.759, 12.538], [7.099, 5.505, 13.478], [10.053, 7.329, 10.353], [0.556, 6.672, 5.875], [9.241, 0.191, 10.106], [5.262, 2.484, 11.488], [10.387, 0.167, 6.001], [2.803, 8.039, 6.38], [2.924, 4.26, 7.371], [9.19, 1.158, 11.4], [10.269, 0.291, 7.611], [5.019, 2.847, 21.403], [8.47, 1.153, 21.823], [6.102, 4.577, 22.755], [0.113, 3.706, 14.941], [1.827, 6.323, 23.732], [5.04, 6.305, 21.183], [5.397, 6.618, 16.22], [9.074, 4.605, 19.82], [1.08, 4.151, 16.64], [0.319, 7.912, 17.143], [2.239, 8.147, 16.55], [8.572, 8.088, 21.726], [9.512, 1.074, 23.51], [3.009, 4.466, 15.907], [0.624, 0.693, 20.077], [6.1, 1.076, 22.763], [8.298, 2.824, 23.857], [3.157, 8.075, 23.694], [6.99, 6.329, 22.137], [3.586, 1.521, 15.72], [1.592, 2.742, 17.886], [1.828, 9.82, 23.736], [3.982, 8.053, 21.836], [6.991, 2.825, 22.138], [5.128, 10.404, 18.97], [8.296, 6.318, 23.853], [3.519, 9.996, 17.919], [10.308, 3.065, 20.068], [7.771, 9.919, 20.162], [0.29, 8.306, 19.267], [9.514, 4.575, 23.497], [8.802, 9.418, 17.722], [2.528, 10.405, 16.095], [3.153, 1.072, 23.683], [0.076, 2.816, 22.794], [2.601, 6.355, 21.838], [6.991, 9.826, 22.141], [8.464, 4.616, 21.765], [2.923, 6.774, 14.13], [8.296, 9.82, 23.863], [0.075, 6.322, 22.797], [0.074, 9.82, 22.805], [6.1, 8.076, 22.764], [0.788, 4.57, 24.57], [4.058, 4.57, 21.844], [4.052, 1.087, 21.898], [6.933, 2.445, 18.023], [9.783, 0.487, 16.417], [4.639, 3.048, 15.141], [10.102, 5.756, 12.571], [9.513, 8.075, 23.506], [8.688, 8.167, 19.649], [3.155, 4.576, 23.682], [7.545, 6.489, 20.095], [5.462, 1.782, 19.092], [2.697, 9.808, 21.909], [2.801, 4.407, 20.063], [7.667, 2.87, 20.018], [2.041, 6.224, 19.662], [5.125, 9.81, 21.002], [0.787, 1.075, 24.579], [1.746, 2.551, 19.857], [3.939, 6.254, 18.349], [2.922, 8.106, 19.994], [8.971, 6.879, 17.866], [1.826, 2.821, 23.73], [0.786, 8.069, 24.577], [7.133, 8.766, 15.771], [1.897, 9.804, 19.401], [6.515, 0.292, 17.428], [0.938, 10.097, 17.534], [2.558, 2.688, 21.864], [2.954, 9.485, 14.418], [9.716, 4.405, 17.608], [3.112, 1.468, 12.831], [5.845, 6.434, 18.316], [9.193, 1.286, 19.932], [3.37, 6.444, 16.346], [6.329, 3.947, 12.348], [1.934, 3.894, 12.857], [4.631, 4.374, 13.529], [6.734, 7.194, 14.547], [5.883, 3.285, 16.6], [1.349, 2.144, 13.467], [3.188, 0.932, 19.956], [0.135, 5.762, 20.061], [3.092, 5.428, 12.448], [8.026, 5.579, 15.748], [1.434, 6.006, 17.624], [9.12, 5.008, 14.037], [8.683, 7.541, 13.863], [7.361, 4.793, 18.205], [0.098, 1.322, 12.204], [8.863, 1.616, 17.885], [6.16, 2.153, 14.015]]}, "structure_after_r2SCAN": {"cell_angstrom": [10.5, 10.5, 30.0], "elements": "O O Si O Si Si Si O O O O Si O O O O O O O Si O Si O Si O Si Si O O Si O Si O O O O O Si O O Si O Si Si O O Si O O O O Si Si O O O Si O Si O O O O O O O O Si O Si Si O O O O O Hf O O Hf Hf Hf O O Hf O O O O O Hf O O Hf Hf Hf Hf O O O O O Hf O Hf O O O Hf O O O O O O O Hf Hf Hf Hf Hf O Hf Hf O O O O O O Hf O O Hf O O O Hf O O Hf O O O O O O Sc Sc Zr Zr O O Zr O Zr O O Zr O O Zr O O O O O", "tags": "10101110010010010110101010010010010000111011101000000100111001110110001011212111111121122221121212111121122121122222111111212111111121111221111111111111111111111111111", "positions_angstrom": [[3.487, 1.25, 10.219], [4.858, 1.587, 7.889], [4.993, 6.84, 9.79], [4.294, 5.002, 6.968], [7.791, 1.914, 13.775], [4.336, 1.409, 11.594], [7.362, 9.722, 17.137], [9.667, 4.363, 6.372], [8.791, 8.791, 8.515], [8.589, 2.638, 10.806], [9.619, 6.216, 8.035], [8.195, 3.984, 6.993], [0.987, 8.481, 13.247], [8.882, 0.385, 5.421], [7.023, 5.058, 6.637], [7.557, 4.95, 10.85], [2.601, 3.229, 6.156], [10.319, 9.397, 15.428], [4.625, 5.8, 11.018], [2.325, 1.642, 6.257], [0.258, 6.967, 15.378], [7.65, 1.052, 6.267], [1.825, 6.117, 11.079], [9.894, 7.629, 8.772], [3.414, 8.466, 12.033], [5.708, 5.776, 7.224], [1.197, 8.036, 6.496], [8.534, 1.403, 15.115], [0.794, 8.129, 8.093], [0.125, 5.529, 6.942], [5.588, 8.162, 10.552], [8.999, 10.402, 8.521], [2.305, 1.253, 7.86], [6.569, 8.865, 18.342], [0.942, 1.291, 5.514], [7.701, 0.554, 7.819], [5.988, 5.991, 8.812], [3.509, 1.893, 8.767], [5.13, 10.507, 11.821], [5.752, 8.322, 13.191], [2.609, 8.498, 13.448], [0.524, 9.231, 5.643], [5.015, 8.905, 11.872], [8.716, 5.834, 17.18], [8.37, 3.393, 13.313], [8.339, 3.732, 8.59], [10.304, 8.157, 14.318], [3.242, 3.494, 8.776], [4.696, 9.592, 7.333], [5.389, 7.23, 6.563], [7.774, 2.646, 6.214], [4.857, 0.524, 6.632], [4.173, 8.086, 7.24], [10.178, 4.676, 10.282], [3.883, 7.493, 8.734], [3.593, 0.827, 5.648], [8.682, 4.077, 10.102], [1.091, 1.346, 15.216], [0.23, 6.01, 11.037], [1.544, 5.079, 7.602], [6.196, 0.616, 5.733], [8.137, 0.87, 12.568], [7.174, 5.681, 13.49], [10.077, 7.328, 10.345], [0.556, 6.672, 5.875], [9.246, 0.274, 10.094], [5.353, 2.651, 11.424], [10.387, 0.167, 6.001], [2.803, 8.039, 6.38], [2.924, 4.26, 7.371], [9.193, 1.273, 11.363], [10.269, 0.291, 7.611], [5.254, 3.294, 21.347], [8.707, 1.604, 21.765], [6.34, 5.025, 22.69], [0.15, 3.973, 14.995], [2.065, 6.771, 23.667], [5.274, 6.752, 21.115], [5.58, 6.926, 16.192], [9.32, 5.041, 19.766], [1.241, 4.512, 16.573], [0.522, 8.26, 17.057], [2.464, 8.505, 16.532], [8.809, 8.526, 21.664], [9.75, 1.522, 23.445], [3.187, 4.789, 15.88], [0.855, 1.121, 19.991], [6.338, 1.524, 22.697], [8.536, 3.272, 23.791], [3.395, 8.523, 23.628], [7.228, 6.777, 22.072], [3.766, 1.812, 15.674], [1.773, 3.132, 17.833], [2.065, 10.268, 23.67], [4.214, 8.506, 21.772], [7.229, 3.274, 22.072], [5.28, 10.844, 18.898], [8.534, 6.767, 23.787], [3.678, 10.411, 17.843], [10.547, 3.494, 20.025], [8.022, 10.36, 20.113], [0.479, 8.726, 19.184], [9.752, 5.023, 23.432], [8.946, 9.812, 17.613], [2.694, 10.709, 15.993], [3.391, 1.521, 23.618], [0.314, 3.265, 22.728], [2.843, 6.794, 21.779], [7.229, 10.275, 22.075], [8.699, 5.052, 21.709], [3.043, 7.037, 14.114], [8.534, 10.269, 23.798], [0.313, 6.77, 22.731], [0.312, 10.268, 22.74], [6.338, 8.524, 22.699], [1.025, 5.018, 24.505], [4.297, 5.018, 21.784], [4.286, 1.532, 21.835], [7.147, 2.843, 17.951], [9.942, 0.836, 16.349], [4.794, 3.349, 15.113], [10.222, 5.883, 12.573], [9.75, 8.523, 23.44], [8.9, 8.596, 19.568], [3.393, 5.024, 23.617], [7.779, 6.916, 20.046], [5.683, 2.21, 19.036], [2.943, 10.254, 21.869], [3.028, 4.828, 20.014], [7.9, 3.301, 19.955], [2.288, 6.642, 19.594], [5.361, 10.256, 20.942], [1.025, 1.523, 24.514], [1.978, 2.967, 19.796], [4.132, 6.642, 18.313], [3.126, 8.55, 19.938], [9.163, 7.27, 17.816], [2.064, 3.27, 23.665], [1.024, 8.517, 24.512], [7.22, 9.079, 15.716], [2.075, 10.207, 19.284], [6.672, 0.689, 17.359], [1.103, 10.464, 17.431], [2.79, 3.112, 21.802], [3.076, 9.75, 14.322], [9.902, 4.812, 17.594], [3.216, 1.634, 12.763], [6.04, 6.844, 18.256], [9.424, 1.728, 19.866], [3.555, 6.768, 16.301], [6.376, 4.176, 12.245], [2.032, 4.102, 12.958], [4.711, 4.583, 13.468], [6.928, 7.463, 14.486], [6.115, 3.628, 16.492], [1.454, 2.295, 13.34], [3.419, 1.341, 19.883], [0.379, 6.184, 20.007], [3.165, 5.635, 12.46], [8.248, 5.943, 15.689], [1.647, 6.362, 17.564], [9.188, 5.132, 13.994], [8.837, 7.834, 13.791], [7.522, 5.212, 18.136], [0.132, 1.532, 12.091], [9.075, 2.007, 17.821], [6.234, 2.366, 13.967]]}, "run_times": ["melt and quench of 2 cells with the learned potential PET-MAD, 64 runs (167 atoms): 2,352 to 5,204 s each on 4 vCPUs (AMD EPYC, Intel Xeon).", "r²SCAN relaxation, 128 runs (167 atoms): 99 to 1,208 s each on 16 vCPUs (AMD EPYC, Intel Xeon).", "HSE06 single point, 4 runs (167 atoms): 460 to 646 s each on 16 vCPUs (AMD EPYC)."]}